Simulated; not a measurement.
{"formula": "Rb3BaMg2Cl9", "space_group": "P-3m1", "property": "Bader charges", "method": {"name": "r²SCAN+rVV10, with Bader's analysis of the density", "program": "our DFT code", "known_error": "In our tests on over 100 crystals, our DFT code's and VASP's mean charges of an element differed by 0.01 e in the median, and by about 0.3 e at most, in perchlorates, where our DFT code's match a calculation with all the electrons."}, "notes": ["A Bader charge is not an oxidation state: in a salt it's usually smaller, and in an alloy it also counts how the atoms share the space.", "Our own script averages the atoms' charges, and gives any maximum of the density on a bond between two like atoms of a non-metal or metalloid to those atoms.", "The remaining notes are on the crystal's structure and ground state.", "The gap of a halide in r²SCAN+rVV10 is typically 25 to 35% too narrow, by our tests."], "values": {"mean_charges_e": {"Rb": 0.89, "Ba": 1.59, "Mg": 1.75, "Cl": -0.86}, "mean_basin_volumes_Å3": {"Rb": 28.9, "Ba": 26.9, "Mg": 5.5, "Cl": 33.4}}, "structure": {"cell": {"a": 7.229, "c": 9.786}, "sites": [["Rb", "1a", 0, 0, 0], ["Rb", "2d", "1/3", "2/3", 0.2698], ["Ba", "1b", 0, 0, 0.5], ["Mg", "2d", "1/3", "2/3", 0.8499], ["Cl", "3e", 0.5, 0, 0], ["Cl", "6i", 0.1729, 0.8271, 0.7075]], "relaxed_in": "r²SCAN+rVV10", "starting_structure": "a calculated one from the Alexandria database"}, "ground_state": {"method": "r²SCAN+rVV10", "program": "our DFT code", "energy_above_hull_meV_per_atom": 67, "magnetic_order": "none"}, "notes_on_the_results": {"notes": ["The basins leave out 4% of the cell, where the density is under 0.001 electrons per bohr³."]}, "run_times": {"this_property": ["Our DFT code, r²SCAN+rVV10 single point with Bader charges (15 atoms, 100 k-points): 44 s on 4 vCPUs (Intel Xeon)."]}}